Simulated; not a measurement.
{"formula": "Ta4Ir5Zn", "space_group": "P4/mmm", "property": "optical response and colour of a metal", "method": {"name": "r²SCAN", "program": "dft", "known_error": "In our tests on 21 metals, its reflectance near 633 nm missed the measured one by 4 percentage points in the median, but by 19 to 28 in copper, TiN and AuAl₂, and in an earlier test by 38 in VN."}, "notes": ["The spectrum is that of independent particles, without local fields or spin–orbit coupling. The free electrons' damping isn't calculated, but taken as 0.1 eV. The transitions between bands are smeared by 0.1 eV, and their lifetimes, which would smooth peaks and dips, are left out.", "A reflectance is a flat surface's at normal incidence, and the colour is that of its mirror reflection in daylight. They and ε are means over polarisations. The film is free-standing and has that mean ε, and the sunlight is AM1.5G. The sphere is far smaller than the wavelength, and a value for a range is a mean over photon energy.", "The lowest plasmon is taken as the first energy at which ε₁ rises through zero with an ε₂ under 2, or under 5 if that zero is sharp."], "values": {"unscreened_plasma_energy_of_free_electrons_eV": 6.62, "least_unscreened_plasma_energy_over_polarisations_eV": 5.59, "polarisation_of_plasmon_and_onset": "across c", "lowest_plasmon_eV": null, "interband_onset_eV": null, "reflectance_percent": {"450 nm": 54, "550 nm": 51, "633 nm": 47, "650 nm": 46}, "permittivity_at_633_nm": {"ε1": 11, "ε2": 18}, "interband_ε2": {"0.5 eV": 44, "0.75 eV": 23, "1 eV": 12, "1.25 eV": 8.2, "1.5 eV": 9.0, "2 eV": 18, "3 eV": 24, "5 eV": 12}, "colour_CIELAB": {"L*": 76, "a*": -1, "b*": -4, "C*": 4}, "sunlight_absorbed_by_an_opaque_piece_percent": 40, "daylight_through_a_10_nm_film_percent": 20, "width_of_hyperbolic_range_eV": 0.0, "absorption_of_a_small_sphere_in_water_um2_per_um3": {"400 to 700 nm": 9.7, "700 to 1350 nm": 7.7}, "mean_interband_ε2_from_800_to_2500_nm": 17}, "structure": {"cell": {"a": 2.894, "c": 18.404}, "sites": [["Ta", "2g", 0, 0, 0.1034], ["Ta", "2g", 0, 0, 0.3113], ["Ir", "1c", 0.5, 0.5, 0], ["Ir", "2h", 0.5, 0.5, 0.2071], ["Ir", "2h", 0.5, 0.5, 0.4088], ["Zn", "1b", 0, 0, 0.5]], "relaxed_in": "r²SCAN", "starting_structure": "a calculated one from the Alexandria database"}, "ground_state": {"method": "r²SCAN", "program": "dft", "energy_above_hull_meV_per_atom": 54, "magnetic_order": "none"}, "notes_on_the_results": {"notes": ["The free electrons' plasma energy is 6.62 eV (7.1 across c and 5.6 along c). The plasmon is given for light polarised across c, where the crystal conducts best. That polarisation's ε₁ first rises through zero at 1.48 eV, but with an ε₂ of 8.5 that is too damped to count as a plasmon. That polarisation has no plasmon up to 24 eV.", "Up to 8 eV, the mean ε₂ of the transitions between bands has a local peak of 25 at 2.8 eV. For light polarised across c, the ε₂ of the transitions between bands is already over 1 at 0.3 eV, the lowest energy that is looked at, so no onset is given.", "Between 0.5 and 5 eV, a small sphere of it in water absorbs with its most prominent peak at 1.43 eV, where its cross-section for each volume is 16 μm² per μm³ and ε is −2.7 + 8.2i for the polarisation that absorbs most. By 5 eV that cross-section has risen further, to 43. The sphere's plasmon needs ε₁ near −3.5 and a small ε₂.", "From 3.18 eV to 5.51 eV, ε₁ is negative for one polarisation and positive for another, and that is the widest of several such stretches. But to count as hyperbolic it has to be larger in size than ε₂ in both, and no such range is 0.05 eV wide. Within that stretch it comes nearest at 4.49 eV, where ε is −3.4 + 15i across c and 3.7 + 16i along c."]}, "run_times": {"this_property": ["r²SCAN single point with independent-particle optics (10 atoms, 484 k-points, 242-point k-mesh for the optics, 171 bands, k·p interpolation between the k-points): 2.9 min on 4 vCPUs (AMD EPYC)."]}}